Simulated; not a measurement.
{"formula": "Sr2BiNbO6", "space_group": "P4mm", "property": "refractive index and optical absorption", "method": {"name": "r²SCAN by independent particles, moved to HSE06's gap, without excitons, local fields, phonons or spin–orbit coupling", "program": "dft", "known_error": "In our tests on 54 crystals with direct gaps over 1.2 eV, it missed the refractive index measured below the gap by 3% on average, while Abbe numbers were about a quarter too high, and absorption near the edge was often only half the measured."}, "notes": ["If p, d or f levels of Bi form a band edge, spin–orbit coupling mixes them, which can brighten a weak or forbidden transition, though not one that parity forbids, and can shrink the spread between polarisations.", "The onsets share the error of HSE06's gap. In our tests on 25 oxides of early transition metals to which it gave 2 to 4 eV, HSE06 missed the measured gap, mostly an edge of absorption, by 0.4 eV on average, and was usually too wide.", "Coordinates of k are in the reciprocal axes of the conventional cell.", "The remaining notes are on the crystal's structure and ground state.", "With spin–orbit coupling a gap in r²SCAN is usually too narrow, so it needn't be nearer the real one than the gap without."], "caution": "Some of these results are doubtful; see the notes after them.", "values": {"refractive_index_at_long_wavelengths": 2.11, "electronic_permittivity": 4.46, "refractive_index_at_589_nm": 2.2, "refractive_index_at_589_nm_by_polarisation": {"across c": 2.18, "along c": 2.24}, "birefringence_at_long_wavelengths": 0.039, "birefringence_at_589_nm": 0.059, "abbe_number": 17, "onset_of_direct_absorption_at_1_per_μm_eV": 3.51, "onset_above_band_gap_eV": 0.39, "onset_of_direct_absorption_at_10_per_μm_eV": 3.79, "direct_absorption_at_589_nm_per_μm": 0, "efficiency_of_an_ideal_solar_cell_0.5_μm_thick_by_direct_absorption_percent": 1.2}, "structure": {"cell": {"a": 5.82, "c": 4.813}, "sites": [["Sr", "2c", 0.5, 0, 0], ["Bi", "1a", 0, 0, 0.4258], ["Nb", "1b", 0.5, 0.5, 0.4224], ["O", "1a", 0, 0, 0.8746], ["O", "1b", 0.5, 0.5, 0.8048], ["O", "4d", 0.2725, 0.2725, 0.3076]], "relaxed_in": "r²SCAN", "starting_structure": "a calculated one from the Alexandria database"}, "ground_state": {"method": "r²SCAN", "program": "dft", "energy_above_hull_meV_per_atom": 120, "magnetic_order": "none"}, "notes_on_the_results": {"notes": ["Every transition is moved up by 0.74 eV, which makes the least direct gap 3.39 eV, as in HSE06. The band gap in HSE06 is 3.12 eV, and without phonons nothing is absorbed between the two.", "The transition across r²SCAN's least direct gap, at a point near k = (0.07, 0, 0.5), is weak: its Kane energy 2|p|²/m is 0.04 eV, as a mean over polarisations (0.06 across c and 0.00 along c). The first transition at that point whose mean Kane energy is 1 eV or more lies 0.22 eV higher.", "Some polarisation reaches 1 per μm at 3.44 eV, and at 3.67 eV all of them do, a spread of 0.23 eV. By axis, it is first reached at 3.44 eV across c and 3.67 eV along c.", "Up to 10 eV, the mean ε₂, smoothed by 0.1 eV, has peaks of 3.7 at 4.0 eV, 2.9 at 5.4 eV, 6.9 at 6.7 eV and 5.7 at 8.9 eV.", "Sunlight (AM1.5G) offers 1.3 mA/cm² above the band gap of 3.12 eV, of which a film 500 nm thick on a mirror, with no reflection at its front, absorbs 0.5 by direct transitions. With only the radiative loss of a perfect absorber with that gap, a film's efficiency would be 1.2%.", "Spin–orbit coupling, which is left out, narrows the least direct gap by 0.84 eV, and may move the onsets by as much. The Abbe number would be lower, with the edge so near to blue light. A solar cell's efficiency could be far from this one.", "The remaining notes are on the crystal's structure and ground state.", "Another structure of this formula, one from the Materials Project in space group Pn-3, lies 42 meV per atom below the crystal.", "Without spin–orbit coupling, a wide gap in r²SCAN of an oxide of Bi is typically within about 10% of the measured edge of absorption."]}, "run_times": {"this_property": ["HSE06 single point with band energies (10 atoms, 54 k-points, bands at 6 k-points): 11 s on 16 vCPUs (AMD EPYC).", "r²SCAN single point with independent-particle optics (10 atoms, 96 k-points, 48-point k-mesh for the optics, 91 bands, k·p interpolation between the k-points): 60 s on 4 vCPUs (Intel Xeon).", "r²SCAN single point with independent-particle optics (10 atoms, 96 k-points, 1 k-point for the optics, 33 empty bands): 22 s on 4 vCPUs (Intel Xeon).", "Together these used 8.4 vCPU-minutes."]}}